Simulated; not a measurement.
{"formula": "SrCa2Po3", "space_group": "Immm", "property": "refractive index and optical absorption", "method": {"name": "r²SCAN with spin–orbit coupling, by independent particles, with the shift that would give HSE06's gap without the coupling, and without excitons, local fields or phonons", "program": "dft", "known_error": "In our tests it missed 15 measured gaps of compounds of Tl, Pb or Bi by 0.4 eV on average, mostly too low, and eight refractive indices were 4% too high."}, "notes": ["Each transition is smeared by 0.1 eV, which limits how well an onset is placed.", "The remaining notes are on the crystal's structure and ground state.", "Nearly all the compounds of Po from which the hull is built are copies of like elements' compounds, so a missing competing phase is likelier than usual.", "Without spin–orbit coupling, the gap in r²SCAN+rVV10 of a compound of Pb, Bi or Po can be far wider than the real one, as it is in PbTe and Bi₂Te₃.", "With spin–orbit coupling a gap in r²SCAN+rVV10 is usually too narrow, so it needn't be nearer the real one than the gap without."], "caution": "Some of these results are doubtful; see the notes after them.", "structure": {"cell": {"a": 4.665, "b": 6.622, "c": 14.008}, "sites": [["Sr", "2a", 0, 0, 0], ["Ca", "4i", 0, 0, 0.3345], ["Po", "2d", 0.5, 0, 0.5], ["Po", "4j", 0.5, 0, 0.1737]], "relaxed_in": "r²SCAN+rVV10", "starting_structure": "a guess, made by putting other elements into another crystal's structure, with its cell estimated from like compounds, by learned potentials and a fit to DFT's volumes"}, "values": {"refractive_index_at_long_wavelengths": 2.7, "electronic_permittivity": 7.31, "refractive_index_at_589_nm": 3.28, "refractive_index_at_589_nm_by_polarisation": {"along a": 3.27, "along b": 3.28, "along c": 3.29}, "birefringence_at_long_wavelengths": 0.001, "birefringence_at_589_nm": 0.019, "abbe_number": null, "onset_of_direct_absorption_at_1_per_μm_eV": 1.78, "onset_above_band_gap_eV": 0.45, "onset_of_direct_absorption_at_10_per_μm_eV": 2.33, "direct_absorption_at_589_nm_per_μm": 3.1, "efficiency_of_an_ideal_solar_cell_0.5_μm_thick_by_direct_absorption_percent": 19.2}, "ground_state": {"method": "r²SCAN+rVV10", "program": "dft", "energy_above_hull_meV_per_atom": 9, "magnetic_order": "none"}, "notes_on_the_results": {"notes": ["Every transition is moved down by 0.04 eV, which without the coupling would make the least direct gap 2.40 eV, as in HSE06. The coupling narrows r²SCAN's least direct gap by 0.74 eV, to 1.69 eV, which the shift makes 1.65 eV. It narrows r²SCAN's band gap by 0.77 eV, and the same change turns the 2.10 eV in HSE06 into 1.33 eV.", "The absorption at 589 nm is rough: near that height above the edge, a sum on this k-mesh without the coupling is up to 40% off the converged absorption. The absorption that is given below without the coupling is the converged one.", "The polarisations' onsets lie close together: their spread, from where one reaches 1 per μm to where all do, is 0.01 eV.", "Up to 9 eV, the mean ε₂, smoothed by 0.1 eV, has peaks of 9.1 at 4.3 eV and 8.8 at 5.3 eV.", "Light of 589 nm lies above the direct gap, so the index there is the real part of a complex one, which we haven't tested and which can change fast with the wavelength. The mean index rises by 0.3169 from 656 to 486 nm, for an Abbe number of 7.2, which doesn't count, since the crystal absorbs at or near those wavelengths.", "Sunlight (AM1.5G) offers 35.3 mA/cm² above the band gap of 1.33 eV, of which a film 500 nm thick on a mirror, with no reflection at its front, absorbs 20.5 by direct transitions. With only the radiative loss of a perfect absorber with that gap, a film's efficiency would be 19.2%. With so indirect a gap a real film also absorbs with a phonon's help, as silicon does, and could be far more efficient.", "Without the coupling, by the same functional and shift, absorption would reach 1 per μm at 2.48 eV, which is 0.38 eV above its band gap of 2.10 eV; the index at 589 nm would be 2.96; a film's efficiency would be 10.8%."]}, "run_times": {"this_property": ["r²SCAN single point, 2 runs (6 atoms): 11 s (48 k-points) and 18 s (200 k-points) on 4 vCPUs (Intel Xeon).", "r²SCAN single point with band energies, 3 runs (6 atoms, 48 k-points): from 11 s (bands at 11 k-points) to 33 s (bands at 78 k-points) on 4 vCPUs (Intel Xeon), summing to 59 s.", "HSE06 single point with band energies (6 atoms, 48 k-points, bands at 1 k-point): 18 s on 16 vCPUs (Intel Xeon).", "r²SCAN+SOC single point with band energies (6 atoms, 48 k-points, with a search for the band edges over many further k-points): 3.0 min on 16 vCPUs (Intel Xeon).", "r²SCAN+SOC single point with independent-particle optics (6 atoms, 72 k-points, 4,608-point k-mesh for the optics, 106 empty bands): 27 min on 32 vCPUs (Intel Xeon).", "r²SCAN single point with independent-particle optics (6 atoms, 72 k-points, 4,608-point k-mesh for the optics, 53 empty bands): 3.5 min on 16 vCPUs (Intel Xeon).", "r²SCAN single point with independent-particle optics (6 atoms, 72 k-points, 53 empty bands, k·p interpolation between the k-points): 3.5 min on 4 vCPUs (Intel Xeon).", "Together these used 17 vCPU-hours."]}}